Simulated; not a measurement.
{"material": "amorphous SiO₂/largely crystalline HfO₂ with an oxide layer of 75% Ge and 25% B", "family": "dipole layers between amorphous silica and largely crystalline hafnia", "design": {"dopant": "Ge", "codopant": "B", "share": 25}, "added_cations_1e14_per_cm2": {"B": 1.81, "Ge": 5.44}, "method": "Learned potentials made this structure. NEP89 quenched the two films, and PET-MAD relaxed them, and then, with every mass set to 25 u, melted the middle of the stack at 5000 K, held it at 3200 K for 4.5 ps, cooled it to 1400 K in 9 ps and then to 100 K, and relaxed it. r²SCAN at 500 eV (PAW, Γ point, dipole correction) then relaxed it for up to 12 steps, towards 0.12 eV/Å. Atoms tagged 0 stayed where the potentials put them, and those tagged 2 moved as one body. The undoped stacks' and crystalline oxides' values were calculated beforehand in the DFT code, with the same PAW files. A threshold shift is the vacuum step of a blank, which is the same stack with a layer of HfO₂, less this stack's.", "check_against_measurements": "This method missed its check: for six elements, differences between mean shifts were 0.32 V off, where 0.25 was allowed and predicting no change gives 0.44. That supports a large change's direction, and not its size. The other quantities are unchecked. No measured shift was compared for B. No measured shift was compared for Ge.", "limits": "There is no silicon channel, gate metal or fixed charge, and the layer was put at the interface by hand. The potentials have no explicit long-range electrostatics. PET-MAD's energies favour large dipoles more than r²SCAN's do, so it probably exaggerates differences between layers. The slab's free faces can set its gap. The melt's height is fixed by an assumed volume for each oxide, which the added thickness mostly repeats.", "note": "This is one small glass. Its step scatters from glass to glass by 0.6 to 1.2 V, depending on the layer, so only the mean of many is a prediction. A state's shares are as the DFT code divides it among the atoms, and another division would give other shares.", "zero_of_the_shifts": "The blank only adds HfO₂ to HfO₂, which should shift nothing, yet its vacuum step lies 0.26 ± 0.05 V from that of the stack with no layer, for an unknown cause. So the zero of these shifts is unsure by about that much, and those from the blank were mostly more negative than the measured ones. This layer's mean shift is negative from the blank and positive from the stack with no layer, so the calculation doesn't show which way it moves a threshold.", "threshold_shift_of_all_cells_V": {"mean": -0.161, "standard_error": 0.087, "cells": 124, "mean_from_the_stack_with_no_layer": 0.099}, "r2SCAN": {"vacuum_step_hafnia_less_silica_eV": -0.888, "slab_gap_eV": 3.83, "highest_filled_state_shares": {"O": 0.96, "Si": 0.0, "Hf": 0.04, "Ge": 0.0, "B": 0.0}, "lowest_empty_state_shares": {"O": 0.61, "Si": 0.02, "Hf": 0.13, "Ge": 0.23, "B": 0.01}, "threshold_shift_V": 0.092, "largest_force_left_eV_per_angstrom": 0.084, "dopants": {"B": {"effective_coordination_number": 2.99, "oxygen_bond_angstrom": 1.372, "share_of_its_oxygens_on_Si": 0.17, "share_of_its_oxygens_on_Hf": 0.83}, "Ge": {"effective_coordination_number": 3.96, "oxygen_bond_angstrom": 1.752, "share_of_its_oxygens_on_Si": 0.24, "share_of_its_oxygens_on_Hf": 0.71}}, "Si_O_Si_bridges": 43, "oxygens_on_one_Si": 10, "O_O_bonds": 0}, "structure_from_the_learned_potentials": {"cell_angstrom": [10.5, 10.5, 29.0], "elements": "O Si O O Si O O O Si O O O Si Si O O Si O O Si Si Si O O O O O O O Si Si O O Si O Si Si O Si O O O O O O O Si O O Si O Si O Si O Si O O O Si O O O Si O O Si Si O O O O O O Hf O O Hf O Hf O Hf O O Hf O O O O O O Hf O O Hf Hf O O Hf O Hf O O O O O O Hf Hf Hf O Hf O Hf Hf O Hf O O O O Hf O O O Hf Hf O O Hf O O O Hf O O Hf O O O Hf O O O Ge O O O O O Ge O O Ge O O Ge O O B B O O O O Ge Ge", "tags": "11101001111001111000000001101101110011010000100011111010011010010000101122212222121121212211212111112211211111222112112211221221122212111222122111111111111111111111111", "positions_angstrom": [[6.621, 6.386, 12.668], [5.977, 6.824, 14.106], [5.963, 6.158, 9.208], [5.727, 4.44, 7.429], [3.127, 7.806, 11.439], [9.86, 3.636, 6.029], [4.069, 10.345, 7.768], [7.409, 7.864, 10.456], [9.409, 9.457, 12.328], [6.921, 3.857, 9.8], [3.639, 8.946, 12.611], [3.89, 1.062, 5.425], [5.192, 7.603, 6.213], [5.915, 1.165, 11.23], [0.758, 5.359, 10.351], [3.183, 5.786, 9.214], [1.66, 6.344, 9.435], [2.062, 2.992, 5.778], [9.553, 6.292, 6.187], [6.739, 4.906, 8.587], [4.602, 10.347, 6.223], [10.162, 10.208, 6.655], [0.714, 2.523, 7.966], [4.682, 3.587, 5.341], [3.867, 2.398, 7.684], [5.997, 8.458, 14.002], [2.368, 0.747, 12.203], [0.279, 1.008, 5.858], [8.807, 2.103, 9.061], [8.474, 8.661, 9.518], [3.622, 2.554, 6.064], [1.876, 7.764, 10.315], [0.424, 9.222, 12.902], [5.13, 9.593, 13.217], [6.201, 0.14, 6.39], [4.479, 6.776, 9.057], [7.811, 7.121, 11.836], [0.52, 1.497, 10.43], [4.22, 1.172, 8.71], [2.969, 1.163, 9.723], [7.399, 4.626, 5.453], [4.439, 8.884, 5.515], [8.222, 4.952, 7.9], [5.248, 6.187, 5.419], [5.533, 1.165, 9.635], [1.017, 6.368, 7.895], [5.783, 4.693, 5.837], [9.318, 7.638, 8.523], [8.941, 6.096, 11.358], [10.077, 4.983, 11.379], [4.994, 0.285, 14.306], [2.042, 1.655, 10.916], [8.617, 6.891, 18.483], [8.778, 4.847, 6.354], [5.89, 10.176, 11.894], [7.301, 9.563, 6.893], [8.658, 9.953, 6.114], [9.362, 3.623, 10.941], [2.631, 6.567, 12.378], [10.303, 7.266, 7.279], [2.359, 3.114, 11.579], [10.142, 0.188, 8.209], [4.367, 7.405, 7.584], [8.102, 2.869, 10.293], [7.586, 9.566, 8.496], [0.325, 8.695, 6.625], [10.347, 1.604, 8.977], [0.586, 2.57, 6.35], [4.426, 6.6, 14.478], [6.732, 8.081, 6.49], [9.346, 9.477, 10.669], [4.394, 7.719, 10.413], [8.75, 9.437, 21.644], [5.251, 6.714, 21.844], [1.751, 8.189, 23.229], [1.759, 4.242, 17.392], [3.492, 1.793, 23.653], [10.497, 0.352, 22.123], [5.244, 4.185, 21.647], [10.497, 5.601, 22.13], [2.993, 2.214, 14.477], [5.253, 8.188, 23.234], [6.478, 8.136, 19.196], [3.55, 5.528, 20.064], [6.998, 0.35, 22.13], [3.553, 0.265, 19.978], [6.996, 1.79, 23.658], [6.933, 5.519, 19.997], [0.001, 9.484, 23.596], [1.748, 6.714, 21.842], [5.846, 1.349, 17.742], [9.096, 1.703, 14.434], [1.747, 1.465, 21.837], [4.994, 5.754, 17.554], [8.745, 2.937, 23.234], [1.758, 8.235, 19.747], [8.511, 2.483, 18.774], [5.304, 3.239, 15.86], [1.872, 4.622, 19.475], [2.92, 1.666, 17.036], [1.745, 2.936, 23.231], [7.004, 9.484, 23.607], [2.064, 5.083, 14.976], [2.721, 7.474, 16.336], [3.5, 7.044, 23.653], [4.901, 2.065, 12.085], [2.636, 2.851, 19.526], [5.207, 6.506, 19.365], [2.117, 1.162, 18.888], [1.327, 6.136, 16.655], [10.497, 1.79, 23.654], [3.498, 5.601, 22.128], [8.75, 6.715, 21.842], [1.711, 10.375, 13.794], [4.579, 1.266, 16.013], [8.747, 1.467, 21.841], [8.639, 4.809, 19.212], [10.354, 8.354, 19.921], [3.503, 9.487, 23.605], [0.002, 7.042, 23.658], [0.511, 1.133, 14.764], [1.536, 2.828, 15.939], [5.256, 9.435, 21.648], [5.248, 1.463, 21.844], [7.04, 10.468, 20.034], [8.752, 8.188, 23.231], [6.998, 5.6, 22.132], [1.879, 9.525, 18.162], [10.443, 5.076, 20.035], [3.498, 0.351, 22.127], [6.988, 4.233, 23.608], [1.754, 9.436, 21.644], [4.542, 9.84, 17.301], [5.245, 2.938, 23.233], [0.263, 0.813, 19.889], [3.93, 8.13, 19.499], [5.259, 9.803, 19.355], [8.739, 4.187, 21.65], [7.002, 7.04, 23.659], [1.745, 4.185, 21.647], [8.434, 8.842, 19.561], [10.49, 4.232, 23.604], [3.494, 4.236, 23.605], [10.369, 3.568, 15.015], [9.685, 1.131, 18.539], [8.701, 3.387, 13.478], [0.444, 1.786, 17.493], [6.711, 5.919, 15.285], [8.508, 8.201, 12.818], [7.396, 1.805, 11.288], [5.894, 4.806, 16.411], [4.189, 4.369, 13.186], [10.172, 7.285, 16.591], [3.178, 5.654, 13.757], [0.081, 4.8, 12.937], [8.869, 0.289, 13.097], [3.012, 9.072, 16.855], [2.751, 10.004, 15.418], [8.028, 1.676, 16.071], [9.445, 6.531, 17.447], [9.869, 4.021, 13.801], [1.647, 6.575, 18.62], [9.711, 5.167, 17.445], [7.162, 4.122, 17.521], [8.904, 10.152, 18.13], [3.553, 2.803, 12.865], [7.233, 2.341, 17.465]]}, "structure_after_r2SCAN": {"cell_angstrom": [10.5, 10.5, 29.0], "elements": "O Si O O Si O O O Si O O O Si Si O O Si O O Si Si Si O O O O O O O Si Si O O Si O Si Si O Si O O O O O O O Si O O Si O Si O Si O Si O O O Si O O O Si O O Si Si O O O O O O Hf O O Hf O Hf O Hf O O Hf O O O O O O Hf O O Hf Hf O O Hf O Hf O O O O O O Hf Hf Hf O Hf O Hf Hf O Hf O O O O Hf O O O Hf Hf O O Hf O O O Hf O O Hf O O O Hf O O O Ge O O O O O Ge O O Ge O O Ge O O B B O O O O Ge Ge", "tags": "11101001111001111000000001101101110011010000100011111010011010010000101122212222121121212211212111112211211111222112112211221221122212111222122111111111111111111111111", "positions_angstrom": [[6.543, 6.309, 12.477], [6.019, 6.777, 13.949], [5.954, 6.142, 9.22], [5.727, 4.44, 7.429], [3.125, 7.848, 11.363], [9.86, 3.636, 6.029], [4.069, 10.345, 7.768], [7.339, 7.913, 10.394], [9.432, 9.277, 12.289], [6.928, 3.844, 9.79], [3.65, 8.967, 12.534], [3.89, 1.062, 5.425], [5.192, 7.603, 6.213], [5.97, 1.135, 11.131], [0.759, 5.401, 10.346], [3.185, 5.788, 9.229], [1.665, 6.365, 9.419], [2.062, 2.992, 5.778], [9.553, 6.292, 6.187], [6.739, 4.906, 8.587], [4.602, 10.347, 6.223], [10.162, 10.208, 6.655], [0.714, 2.523, 7.966], [4.682, 3.587, 5.341], [3.867, 2.398, 7.684], [6.022, 8.403, 13.822], [2.312, 0.65, 12.133], [0.279, 1.008, 5.858], [8.799, 2.092, 8.998], [8.467, 8.653, 9.495], [3.622, 2.554, 6.064], [1.881, 7.811, 10.242], [0.442, 8.993, 12.832], [5.182, 9.569, 13.068], [6.201, 0.14, 6.39], [4.479, 6.776, 9.057], [7.748, 7.038, 11.68], [0.505, 1.469, 10.421], [4.22, 1.172, 8.71], [2.982, 1.136, 9.723], [7.399, 4.626, 5.453], [4.439, 8.884, 5.515], [8.222, 4.952, 7.9], [5.248, 6.187, 5.419], [5.581, 1.19, 9.546], [1.017, 6.368, 7.895], [5.783, 4.693, 5.837], [9.318, 7.638, 8.523], [8.794, 6.007, 11.048], [10.009, 5.002, 11.273], [5.142, 0.276, 14.126], [2.028, 1.613, 10.896], [8.59, 6.88, 18.135], [8.778, 4.847, 6.354], [5.911, 10.125, 11.724], [7.301, 9.563, 6.893], [8.658, 9.953, 6.114], [9.421, 3.577, 10.852], [2.632, 6.623, 12.304], [10.303, 7.266, 7.279], [2.351, 3.065, 11.549], [10.142, 0.188, 8.209], [4.367, 7.405, 7.584], [8.118, 2.852, 10.244], [7.586, 9.566, 8.496], [0.325, 8.695, 6.625], [10.347, 1.604, 8.977], [0.586, 2.57, 6.35], [4.498, 6.514, 14.415], [6.732, 8.081, 6.49], [9.382, 9.392, 10.641], [4.403, 7.762, 10.367], [8.776, 9.409, 21.302], [5.277, 6.686, 21.501], [1.777, 8.16, 22.887], [1.728, 4.227, 17.106], [3.518, 1.764, 23.311], [10.523, 0.324, 21.781], [5.27, 4.156, 21.304], [10.523, 5.572, 21.788], [3.128, 2.263, 14.326], [5.279, 8.159, 22.892], [6.498, 8.116, 18.924], [3.569, 5.527, 19.729], [7.024, 0.322, 21.788], [3.589, 0.243, 19.653], [7.022, 1.762, 23.316], [6.963, 5.495, 19.667], [0.027, 9.455, 23.254], [1.774, 6.685, 21.499], [5.843, 1.3, 17.528], [9.14, 1.623, 14.265], [1.773, 1.436, 21.495], [5.034, 5.726, 17.254], [8.771, 2.908, 22.892], [1.782, 8.201, 19.43], [8.521, 2.432, 18.498], [5.435, 3.182, 15.634], [1.899, 4.613, 19.145], [2.942, 1.673, 16.825], [1.771, 2.908, 22.888], [7.03, 9.455, 23.264], [2.074, 5.01, 14.721], [2.569, 7.538, 15.905], [3.526, 7.016, 23.311], [4.945, 2.031, 11.97], [2.669, 2.848, 19.223], [5.235, 6.498, 19.058], [2.114, 1.155, 18.642], [1.245, 6.114, 16.343], [10.523, 1.761, 23.312], [3.524, 5.573, 21.786], [8.776, 6.686, 21.5], [1.709, 10.203, 13.666], [4.584, 1.207, 15.798], [8.773, 1.439, 21.499], [8.659, 4.798, 18.877], [10.376, 8.272, 19.594], [3.529, 9.458, 23.262], [0.028, 7.013, 23.315], [0.586, 1.073, 14.545], [1.58, 2.793, 15.693], [5.282, 9.406, 21.306], [5.274, 1.435, 21.502], [7.098, 10.459, 19.697], [8.778, 8.159, 22.889], [7.024, 5.571, 21.789], [1.905, 9.517, 17.864], [10.467, 5.067, 19.685], [3.524, 0.322, 21.785], [7.014, 4.204, 23.266], [1.78, 9.407, 21.301], [4.619, 9.745, 17.017], [5.271, 2.91, 22.89], [0.244, 0.763, 19.588], [3.94, 8.108, 19.132], [5.31, 9.801, 19.043], [8.765, 4.158, 21.308], [7.028, 7.012, 23.316], [1.771, 4.157, 21.305], [8.466, 8.798, 19.226], [10.516, 4.204, 23.262], [3.52, 4.207, 23.262], [10.364, 3.484, 14.804], [9.682, 1.083, 18.218], [8.631, 3.305, 13.341], [0.458, 1.761, 17.225], [6.836, 5.9, 15.077], [8.537, 7.994, 12.723], [7.453, 1.759, 11.236], [5.968, 4.775, 16.149], [4.259, 4.443, 12.913], [10.116, 7.313, 16.221], [3.234, 5.659, 13.61], [-0.12, 4.918, 12.863], [8.897, 0.11, 13.039], [3.059, 9.026, 16.597], [2.904, 10.105, 15.228], [8.068, 1.596, 15.884], [9.407, 6.55, 17.082], [9.766, 3.992, 13.663], [1.679, 6.567, 18.258], [9.734, 5.194, 17.085], [7.231, 4.095, 17.257], [8.952, 10.084, 17.789], [3.652, 2.849, 12.735], [7.213, 2.309, 17.218]]}, "run_times": ["melt and quench of 2 cells with the learned potential PET-MAD, 64 runs (167 atoms): 2,628 to 5,734 s each on 4 vCPUs (AMD EPYC, Intel Xeon).", "r²SCAN relaxation, 127 runs (167 atoms): 89 to 947 s each on 16 vCPUs (AMD EPYC, Intel Xeon).", "HSE06 single point, 4 runs (167 atoms): 550 to 1,149 s each on 16 vCPUs (AMD EPYC, Intel Xeon)."]}